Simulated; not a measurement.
{"title": "HF adding across the Si–N back bond (to *NH) of (*N)₂(*NH)SiF, with H₂O as the proton's relay, on β-Si₃N₄(0001) with 6.0 NH₂ and 6.0 NH per nm² (strained by -4%)", "sort": "addition across a back bond", "process": "chemical etching, by neutral molecules or atoms in a vacuum, with no ions, light or solvent", "equation": "(*N)₂(*NH)SiF + HF(g) + H₂O(g) → (*N)₂SiF₂···*NH₂ + H₂O(g)", "notation": "A star marks an atom that is bound to the rest of the solid, a dot a dangling bond, and (g) one molecule or atom in the gas.", "surface": "β-Si₃N₄(0001) with 6.0 NH₂ and 6.0 NH per nm². The slab was compressed by 4% along both directions of its plane, and its held atoms kept their heights. On the reacting Si atom, F took the place of NH₂.", "molecules": ["HF, hydrogen fluoride", "H₂O, water"], "series": [{"series": "A molecule breaks one of a surface atom's bonds (the etchant: HF; the surface: β-Si₃N₄(0001) with 6.0 NH₂ and 6.0 NH per nm²; the site: 1; the bond: to *NH (a back bond); the atom's end groups: F; the atom's bonds to the solid: 3; the strain, in %: -4)", "what_changes": "the proton's relay", "here": "H₂O"}, {"series": "A molecule breaks one of a surface atom's bonds (the etchant: HF; the proton's relay: H₂O; the surface: β-Si₃N₄(0001) with 6.0 NH₂ and 6.0 NH per nm²; the site: 1; the bond: to *NH (a back bond); the atom's end groups: F; the atom's bonds to the solid: 3)", "what_changes": "the strain, in %", "here": "-4"}], "method": {"slab": "The slab was cut from the bulk crystal, with five atomic planes. Its lowest layers are held at the bulk's places, and their cut bonds are capped with H. Its top was annealed with the learned potential PET-MAD-S 1.6, and r²SCAN+rVV10 then chose among several forms. For this record DFT relaxed all but the 60 held atoms of the slab's 157 (Si₄₅N₆₈H₄₃F), in a periodic cell of 12.63 by 12.63 Å at 120° (1.38 nm²) that is 25 Å high. The cell's sides and the held atoms' places were set beforehand, with our DFT code, another plane-wave PAW code.", "dft": "Plane-wave PAW DFT in VASP 6.6.1, with a cutoff of 500 eV, the Γ point alone, Gaussian smearing of 0.01 eV and a dipole correction. Each gas is one molecule in a box, at the same cutoff. The PAW datasets are VASP's F_GW_new, H_GW, N_GW_new, O_GW_new and Si, whose projectors are applied in real space on slabs. Structures were converged on r²SCAN+rVV10's own forces, to 0.03 eV/Å unless a doubt says otherwise, by our optimiser, in which a learned potential only chooses the next point. Each energy is then a single point from a fresh start, with its total moment held at a whole number. Where a closed shell on a slab had orbitals that polarise easily, or a narrow gap, a start with opposed moments was tried too, and a triplet if that won, if the gap was narrow or, in r²SCAN+rVV10, if one atom had filled and empty levels close together. A molecule with a small gap was tried at other total moments. Other methods began from r²SCAN+rVV10's moments, and on a slab kept an open shell's total. The lowest state is given, and that search can miss a lower one. The values in HSE06-D3(BJ), rev-vdW-DF2 and RPBE are such single points on r²SCAN+rVV10's structures, and not those methods' own minima or saddles. RPBE has no dispersion term, so can put a state that dispersion binds, as it does a large adsorbed molecule, far too high. Short launches in RPBE start each run, seed its spins, and print the charges of r²SCAN+rVV10's orbitals, which they then hold still. Their energies and forces, of which VASP can warn, aren't used. HSE06's exact exchange is on VASP's coarser grid (PRECFOCK = Fast), which by an estimate puts about 1% of such cases off by 0.02 to 0.05 eV, or over 10% of a small value.", "search": "Paths were searched with the potential PET-MAD (PET-MAD-S 1.6, learned from r²SCAN without spin), with D3(BJ) added. From 1 choice of reacting atoms it relaxed 179 poses with the bonds half made, tried to climb from 26 of them to saddles, and drove the bonds from 16 other starts, and found 36 paths, repeats included. 7 of the lowest paths were then tried in DFT. The record gives one that runs downhill from the gas if there is one, and otherwise the lowest, preferring those without side reactions. Each saddle has a negative curvature in DFT, and was followed down on both sides. A lower path, or another reaction altogether, may exist. Any barrier between the gas and the path's start wasn't searched for in DFT. Beside those counts, a second search from 40 new starts, with another learned potential, offered DFT two further paths. The path that is given came from it. The lowest product was also sought by a second search, from new starts. Adsorbed forms were then sought again, by 350 relaxations on PET-MAD, this time also keeping those in which a proton passes to a base. Some began on the nearby NH₂ groups, which was only tried for hydrogen halides. DFT relaxed 8 of the new forms, which gave the adsorbed complex.", "clusters": "A value “on a cluster” is the slab's in HSE06-D3(BJ), plus the named method's less HSE06-D3(BJ)'s on H15F2N5OSi3, which is cut from each structure around the reacting atoms, with H on its 9 cut bonds. A gas is its own cluster. Those runs are PySCF's, all-electron and scalar-relativistic (X2C), with density fitting and no counterpoise correction. The functionals are in x2c-TZVPPall with added diffuse functions, and the VV10 and rVV10 terms are evaluated on densities that were converged without them. CCSD(T) is on restricted Hartree–Fock orbitals in x2c-TZVPPall, with a frozen core, and without the empty natural orbitals that MP2 and HSE06 hardly fill. MP2 adds those orbitals and the step to x2c-QZVPPall with diffuse functions, without extrapolating. Whatever the cluster leaves out, such as most of a molecule's binding by dispersion, stays the hybrid's. As a test of the cut, the change from r²SCAN+rVV10 to HSE06-D3(BJ) in the barrier differs by 0.06 eV between cluster and slab, or 4% of that value. In six steps of deposition, ωB97M-V's values on a cluster lay a mean 0.07 eV (6%) from its values on the whole slab in our DFT code, mostly binding more, and 0.19 eV (25%) for one adsorption.", "zero_point_terms": "They are harmonic, from the vibrations of 12 atoms at and around the reacting bonds, with all the others held. DFT's are from central differences of 0.03 Å, which soften the turning of an X–H, so that a free H₂'s or HF's reads up to about 200i cm⁻¹. "}, "known_errors": ["Where 17 saddles from the same search were set against experiments, mostly for small molecules on silicon and metals, r²SCAN+rVV10's energy from the gas was off by 0.38 eV on average (70% of their mean size), and too low in 16. Against seven measured activation energies of eliminations from silanes, halodisilanes and germanes in the gas, r²SCAN+rVV10 with zero-point terms was off by 0.18 eV on average (8%), and missed our mark on the changes between like reactions (0.28 eV off, or about 100% of their mean size). On those molecules ωB97M-V (7%) and CCSD(T) (5%) met our marks. The highest step of one atom's removal didn't predict the measured activation energies of eight whole etches of Si and SiO₂, and missed our mark. Three of those, all by halogens or their atoms, had a stage for which no path to a stable product was found, and the other five were off by 0.8 eV on average (about 80%). These checks, and any counts of repeated searches, are from calculations in our DFT code, another code. The quickest 26 of 28 steps that were searched afresh in both codes had the same sort of outcome, though in one a search found only a part of the path. Their r²SCAN+rVV10 barriers and other energies differed by a mean 0.018 eV (under 2%), and by at most 0.05 eV but for two reaction energies (0.13 and 0.28 eV), whose searches probably found different products. The other 2 weren't compared.", "In a random 44 steps with a whole barrier, a harder search from another seed moved that by a mean 0.04 eV (3%), and lowered no highest saddle by over 0.05 eV, but in two it found only a barrier 0.3 or 0.5 eV (5 or 48%) higher. Of eight with a partial or stray path, it lowered one by 1.05 eV (75% of those barriers' mean). Of 11 with no barrier, it gave a saddle in one. ", "Energies are electronic ones, extrapolated to no smearing, with no zero-point, thermal or entropy terms and no spin–orbit coupling. They hold for this slab and coverage, and the slab's size wasn't varied for this case.", "A lower adsorbed form may still lie nearby. "], "doubts": ["The crystal's own narrow channels run straight through the slab, to its held back.", "Some of these results are doubtful; see the notes after them."], "reacting_bonds": {"mechanism_searched": "The reacting Si atom gains F, and its N gains H. The proton goes by way of H₂O, which takes it and gives up one of its own. The learned potential found no product in which those two stay apart, so they may keep a dative bond (···).", "site_and_mechanism": "by a relay", "bonds_to_form": ["Si85–F158", "O160–H159", "N99–H161"], "bonds_to_break": ["F158–H159", "O160–H161"], "bonds_free_to_break_or_stay": ["Si85–N99"]}, "outcome": "Two saddles were found on the path. The step's largest rise is from the adsorbed complex to the products apart.", "values": [{"quantity": "barrier", "definition": "The energy of saddle 2 less that of the adsorbed complex. It's the path's largest rise from a minimum to a later saddle. The path itself starts 0.18 eV above the latter, and no barrier between those two was calculated. Each method takes its own largest such value, among the sound states that it calculated, so in ωB97M-V on a cluster it's from the adsorbed complex to saddle 1.", "eV": {"r²SCAN+rVV10": 1.45, "CCSD(T) on a cluster": 1.75, "HSE06-D3(BJ)": 1.55, "rev-vdW-DF2": 1.44, "RPBE": 1.6, "ωB97M-V on a cluster": 1.68}, "agreement": "The slab's 3 methods with dispersion span 0.11 eV, or 8% of r²SCAN+rVV10's value.", "zero_point_term_to_add_eV": {"r²SCAN+rVV10": 0.03}}, {"quantity": "saddle's energy from the gas", "definition": "The energy of saddle 2 less that of the reactants apart. It's negative where the saddle lies below the gas's level. Each method takes its own largest such value, among the sound states that it calculated, so in ωB97M-V on a cluster it's from the reactants apart to saddle 1.", "eV": {"r²SCAN+rVV10": -0.01, "CCSD(T) on a cluster": 0.42, "HSE06-D3(BJ)": 0.21, "rev-vdW-DF2": 0.1, "RPBE": 0.99, "ωB97M-V on a cluster": 0.33}, "agreement": "The slab's 3 methods with dispersion lie on both sides of zero, and span 0.22 eV.", "zero_point_term_to_add_eV": {"r²SCAN+rVV10": 0.17}}, {"quantity": "reverse barrier", "definition": "The energy of saddle 1 less that of intermediate 1. It's the largest such rise on the way back from the path's end.", "eV": {"r²SCAN+rVV10": 0.83, "CCSD(T) on a cluster": 0.92, "HSE06-D3(BJ)": 0.81, "rev-vdW-DF2": 0.78, "RPBE": 0.92, "ωB97M-V on a cluster": 0.95}, "agreement": "The slab's 3 methods with dispersion span 0.05 eV, or 6% of r²SCAN+rVV10's value.", "zero_point_term_to_add_eV": {"r²SCAN+rVV10": -0.18}}, {"quantity": "largest rise", "definition": "Each method's own largest rise from one state to a later one, between the reactants and the products, among the states that it calculated. In r²SCAN+rVV10 it's from the adsorbed complex to the products apart.", "eV": {"r²SCAN+rVV10": 1.68, "CCSD(T) on a cluster": 1.77, "HSE06-D3(BJ)": 1.72, "rev-vdW-DF2": 1.64, "RPBE": 1.6, "ωB97M-V on a cluster": 1.74}, "agreement": "The slab's 3 methods with dispersion span 0.08 eV, or 5% of r²SCAN+rVV10's value.", "zero_point_term_to_add_eV": {"r²SCAN+rVV10": 0.0}}, {"quantity": "adsorption energy", "definition": "The energy of the adsorbed complex less that of the reactants apart. It's negative where the gas binds, before it reacts. Only places near the reacting sites were searched.", "eV": {"r²SCAN+rVV10": -1.47, "CCSD(T) on a cluster": -1.33, "HSE06-D3(BJ)": -1.34, "rev-vdW-DF2": -1.34, "RPBE": -0.62, "ωB97M-V on a cluster": -1.36}, "agreement": "The slab's 3 methods with dispersion agree on the sign, and span 0.13 eV, or 9% of r²SCAN+rVV10's value. RPBE, without dispersion, has the same sign as r²SCAN+rVV10.", "zero_point_term_to_add_eV": {"r²SCAN+rVV10": 0.14}}, {"quantity": "reaction energy", "definition": "The energy of the products apart less that of the reactants apart. It's negative where the step releases energy. The surface after was relaxed from this path's end, and may not be in its lowest form.", "eV": {"r²SCAN+rVV10": 0.22, "CCSD(T) on a cluster": 0.45, "HSE06-D3(BJ)": 0.38, "rev-vdW-DF2": 0.3, "RPBE": 0.87, "ωB97M-V on a cluster": 0.38}, "agreement": "The slab's 3 methods with dispersion agree on the sign, and span 0.16 eV, or 73% of r²SCAN+rVV10's value. RPBE, without dispersion, has the same sign as r²SCAN+rVV10.", "zero_point_term_to_add_eV": {"r²SCAN+rVV10": 0.14}}, {"quantity": "reaction energy before anything leaves", "definition": "The energy of the path's end less that of the reactants apart.", "eV": {"r²SCAN+rVV10": -0.24, "CCSD(T) on a cluster": 0.08, "HSE06-D3(BJ)": -0.03, "rev-vdW-DF2": -0.08, "RPBE": 0.79, "ωB97M-V on a cluster": 0.0}, "agreement": "The slab's 3 methods with dispersion agree on the sign, and span 0.21 eV, or 88% of r²SCAN+rVV10's value. RPBE, without dispersion, has the opposite sign to r²SCAN+rVV10. CCSD(T) on a cluster has the opposite sign to r²SCAN+rVV10.", "zero_point_term_to_add_eV": {"r²SCAN+rVV10": 0.22}}, {"quantity": "desorption energy of what leaves", "definition": "The energy of the products apart less that of the path's end. It includes the surface's relaxation afterwards, and no barrier to it was searched for.", "eV": {"r²SCAN+rVV10": 0.46, "CCSD(T) on a cluster": 0.36, "HSE06-D3(BJ)": 0.4, "rev-vdW-DF2": 0.38, "RPBE": 0.07, "ωB97M-V on a cluster": 0.38}, "agreement": "The slab's 3 methods with dispersion agree on the sign, and span 0.08 eV, or 17% of r²SCAN+rVV10's value. RPBE, without dispersion, has the same sign as r²SCAN+rVV10.", "zero_point_term_to_add_eV": {"r²SCAN+rVV10": -0.08}}], "rate_constants": {"about": "log₁₀ of rates in s⁻¹ over one saddle at one site, by harmonic transition-state theory. Each takes its method's energies, and r²SCAN+rVV10's quantum vibrations of the atoms that the zero-point terms cover, with those under 50 cm⁻¹ raised to that. The spread is that of the methods with dispersion. It isn't the whole error, since tunnelling, other paths, anharmonic motion and the other atoms' entropy are left out. None is given where a barrier is too low for the theory, or from a molecule that the method binds by under 3kT. They haven't been checked against measurements, and aren't rates of growth or etching.", "tables": [{"of": "From the adsorbed complex over saddle 2. The molecule can desorb instead, so this doesn't rank gases by how readily they react. The products lie above this saddle, so the whole step can be far slower. In ωB97M-V on a cluster another of the path's rises is larger, so there the step can be slower than this.", "rates": [{"celsius": 25, "log10_per_second": {"r²SCAN+rVV10": -12.8, "CCSD(T) on a cluster": -17.8, "HSE06-D3(BJ)": -14.5, "rev-vdW-DF2": -12.6, "RPBE": -15.3, "ωB97M-V on a cluster": -15.9}, "spread_in_decades": 5.2}, {"celsius": 250, "log10_per_second": {"r²SCAN+rVV10": -2.1, "CCSD(T) on a cluster": -4.9, "HSE06-D3(BJ)": -3.0, "rev-vdW-DF2": -1.9, "RPBE": -3.5, "ωB97M-V on a cluster": -3.8}, "spread_in_decades": 3.0}, {"celsius": 600, "log10_per_second": {"r²SCAN+rVV10": 3.6, "CCSD(T) on a cluster": 1.9, "HSE06-D3(BJ)": 3.0, "rev-vdW-DF2": 3.7, "RPBE": 2.7, "ωB97M-V on a cluster": 2.5}, "spread_in_decades": 1.8}]}, {"of": "Backwards from intermediate 1 over saddle 1. The molecule can desorb instead, so this doesn't rank gases by how readily they react. ", "rates": [{"celsius": 25, "log10_per_second": {"r²SCAN+rVV10": 1.9, "CCSD(T) on a cluster": 0.4, "HSE06-D3(BJ)": 2.2, "rev-vdW-DF2": 2.8, "RPBE": 0.4, "ωB97M-V on a cluster": -0.2}, "spread_in_decades": 3.0}, {"celsius": 250, "log10_per_second": {"r²SCAN+rVV10": 6.8, "CCSD(T) on a cluster": 5.9, "HSE06-D3(BJ)": 7.0, "rev-vdW-DF2": 7.3, "RPBE": 5.9, "ωB97M-V on a cluster": 5.6}, "spread_in_decades": 1.7}, {"celsius": 600, "log10_per_second": {"r²SCAN+rVV10": 9.4, "CCSD(T) on a cluster": 8.9, "HSE06-D3(BJ)": 9.5, "rev-vdW-DF2": 9.7, "RPBE": 8.9, "ωB97M-V on a cluster": 8.7}, "spread_in_decades": 1.0}]}]}, "notes": ["A separate search over sites and conformers found no product of this equation alone that lies more than 0.05 eV below this path's."], "states": {"about": "All of these are r²SCAN+rVV10's, unless a key names another method. An atom's number is its place in the cell, and a bonded neighbour is any atom within about 1.3 times the sum of the covalent radii, which at a saddle can be a mere contact. Energies count from the surface before the step, with any arriving gas far away. An imaginary wavenumber is from DFT's curvature along a direction that the optimiser's model gave, so its size is roughly a lower limit. Stiff vibrations are the harmonic ones above 1300 cm⁻¹, of the atoms around the reacting bonds alone. A slab's gap and edges are those of the whole thin slab at its k-points, surface states and underside included, so they aren't the material's own. Where a molecule has no bound empty level, its LUMO is a state of its box. The dipole is the whole cell's, and is positive where its positive end is on top. Bader's charges are from VASP's smooth valence density, in basins that critic2 found, and in tests lay up to 0.23 e from those of our DFT code (about 6% of Si's, and 10% of H's). ", "in_order": [{"state": "the surface before the step", "is": "a minimum", "lengths_Å": {"Si85–N99": 1.68}, "stiff_vibrations_per_cm": [3401], "bonded_neighbours_Å": {"Si85": "F157 1.61, N99 1.68, N94 1.69, N79 1.70", "N99": "H132 1.02, Si85 1.68, Si72 1.71"}, "bader_charges_e": {"Si85": 3.16, "N99": -2.02}, "gap_eV": {"r²SCAN+rVV10": 3.71, "HSE06-D3(BJ)": 4.19}, "band_edges_from_the_vacuum_eV": {"r²SCAN+rVV10": {"highest_filled": -4.3, "lowest_empty": -0.59}, "HSE06-D3(BJ)": {"highest_filled": -4.89, "lowest_empty": -0.7}}, "dipole_e_Å": 0.55, "angles_deg": {"Si85–N99–Si72": 123}}, {"state": "the first arriving gas", "is": "a molecule of HF", "lengths_Å": {"F158–H159": 0.92}, "stiff_vibrations_per_cm": [4055], "bonded_neighbours_Å": {"F158": "H159 0.92", "H159": "F158 0.92"}, "bader_charges_e": {"F158": -0.77, "H159": 0.77}, "homo_lumo_gap_eV": {"r²SCAN+rVV10": 9.72, "HSE06-D3(BJ)": 10.73}}, {"state": "the second arriving gas", "is": "a molecule of H₂O", "lengths_Å": {"O160–H161": 0.96}, "stiff_vibrations_per_cm": [1629, 3778, 3882], "bonded_neighbours_Å": {"O160": "H161 0.96, H162 0.96", "H161": "O160 0.96"}, "bader_charges_e": {"O160": -1.25, "H161": 0.62}, "homo_lumo_gap_eV": {"r²SCAN+rVV10": 7.19, "HSE06-D3(BJ)": 7.95}}, {"state": "the adsorbed complex", "is": "a minimum off the path, the lowest that was found with the gas whole, which may lie at another site", "energy_eV": -1.47, "lengths_Å": {"O160–H159": 3.82, "F158–H159": 1.06, "O160–H161": 0.99, "H159–N141": 1.4, "H161–N149": 1.88}, "stiff_vibrations_per_cm": [1659, 1756, 3296, 3380, 3780], "bonded_neighbours_Å": {"N141": "H147 1.02, H142 1.02, Si90 1.76", "N149": "H155 1.02, H152 1.02, Si92 1.77", "F158": "H159 1.06", "H159": "F158 1.06", "O160": "H162 0.96, H161 0.99", "H161": "O160 0.99"}, "bader_charges_e": {"N141": -1.65, "N149": -1.6, "F158": -0.81, "H159": 0.67, "O160": -1.33, "H161": 0.65, "sum over the atoms from the gas": -0.16}, "gap_eV": {"r²SCAN+rVV10": 4.1, "HSE06-D3(BJ)": 4.62}, "dipole_e_Å": -0.04}, {"state": "the path's start", "is": "a minimum", "energy_eV": -1.29, "lengths_Å": {"Si85–F158": 7.29, "O160–H159": 1.5, "N99–H161": 3.45, "F158–H159": 0.99, "O160–H161": 0.98, "Si85–N99": 1.68}, "stiff_vibrations_per_cm": [1684, 2775, 3245, 3367, 3489], "bonded_neighbours_Å": {"Si85": "F157 1.61, N99 1.68, N94 1.69, N79 1.71", "N99": "H132 1.01, Si85 1.68, Si72 1.71", "F158": "H159 0.99", "H159": "F158 0.99", "O160": "H161 0.98, H162 0.99", "H161": "O160 0.98"}, "bader_charges_e": {"Si85": 3.16, "N99": -1.99, "F158": -0.83, "H159": 0.75, "O160": -1.3, "H161": 0.64, "sum over the atoms from the gas": -0.1}, "gap_eV": {"r²SCAN+rVV10": 4.08, "HSE06-D3(BJ)": 4.64}, "dipole_e_Å": -0.08}, {"state": "saddle 1", "is": "a saddle", "energy_eV": -0.06, "lengths_Å": {"Si85–F158": 4.43, "O160–H159": 1.37, "N99–H161": 1.21, "F158–H159": 1.02, "O160–H161": 1.37, "Si85–N99": 1.74}, "angles_deg": {"H159–F158–Si85": 67, "N99–Si85–F158": 59, "F158–H159–O160": 172, "H161–O160–H159": 105, "O160–H161–N99": 157, "Si85–N99–H161": 128}, "imaginary_wavenumber_per_cm": 852, "stiff_vibrations_per_cm": [1333, 1489, 1666, 2251, 2540, 3487], "bonded_neighbours_Å": {"Si85": "F157 1.60, N94 1.66, N79 1.71, N99 1.74", "N99": "H132 1.08, H161 1.21, Si85 1.74, Si72 1.77", "F158": "H159 1.02", "H159": "F158 1.02", "O160": "H162 0.98", "H161": "N99 1.21"}, "bader_charges_e": {"Si85": 3.15, "N99": -1.97, "F158": -0.82, "H159": 0.72, "O160": -1.33, "H161": 0.57}, "gap_eV": {"r²SCAN+rVV10": 4.24, "HSE06-D3(BJ)": 4.82}, "dipole_e_Å": -0.28}, {"state": "intermediate 1", "is": "a minimum", "energy_eV": -0.9, "lengths_Å": {"Si85–F158": 3.34, "O160–H159": 1.01, "N99–H161": 1.02, "F158–H159": 1.52, "O160–H161": 3.24, "Si85–N99": 1.68}, "stiff_vibrations_per_cm": [1356, 1658, 2801, 2923, 3350, 3563], "bonded_neighbours_Å": {"Si85": "F157 1.60, N94 1.68, N99 1.68, N79 1.71", "N99": "H161 1.02, Si85 1.68, Si72 1.70", "F158": "none", "H159": "O160 1.01", "O160": "H162 0.97, H159 1.01", "H161": "N99 1.02"}, "bader_charges_e": {"Si85": 3.16, "N99": -2.05, "F158": -0.82, "H159": 0.69, "O160": -1.36, "H161": 0.51}, "gap_eV": {"r²SCAN+rVV10": 4.06, "HSE06-D3(BJ)": 4.64}, "dipole_e_Å": -0.12, "other_bonds_since_the_reactants": "H132–N140 formed, and N99–H132 parted"}, {"state": "saddle 2", "is": "a saddle", "energy_eV": -0.01, "lengths_Å": {"Si85–F158": 2.24, "O160–H159": 1.0, "N99–H161": 1.04, "F158–H159": 1.65, "O160–H161": 2.91, "Si85–N99": 1.76}, "angles_deg": {"H159–F158–Si85": 138, "N99–Si85–F158": 73, "F158–H159–O160": 171, "H161–O160–H159": 51, "O160–H161–N99": 122, "Si85–N99–H161": 105}, "stiff_vibrations_per_cm": [1362, 1557, 1673, 2088, 3150, 3163, 3797], "bonded_neighbours_Å": {"Si85": "F157 1.60, F158 2.24, N94 1.67, N99 1.76, N79 1.78", "N99": "H161 1.04, H132 1.11, Si85 1.76, Si72 1.77", "F158": "Si85 2.24", "H159": "O160 1.00", "O160": "H162 0.96, H159 1.00", "H161": "N99 1.04"}, "bader_charges_e": {"Si85": 3.16, "N99": -1.89, "F158": -0.84, "H159": 0.68, "O160": -1.33, "H161": 0.49}, "gap_eV": {"r²SCAN+rVV10": 4.07, "HSE06-D3(BJ)": 4.65}, "dipole_e_Å": -0.09}, {"state": "the path's end", "is": "a minimum", "energy_eV": -0.24, "lengths_Å": {"Si85–F158": 1.74, "O160–H159": 0.97, "N99–H161": 1.03, "F158–H159": 2.0, "O160–H161": 2.99, "Si85–N99": 1.84}, "stiff_vibrations_per_cm": [1343, 1622, 1668, 2708, 3192, 3658, 3713], "bonded_neighbours_Å": {"Si85": "F157 1.65, F158 1.74, N94 1.71, N79 1.83, N99 1.84", "N99": "H161 1.03, H132 1.06, Si72 1.75, Si85 1.84", "F158": "Si85 1.74", "H159": "O160 0.97", "O160": "H162 0.97, H159 0.97", "H161": "N99 1.03"}, "bader_charges_e": {"Si85": 3.19, "N99": -1.85, "F158": -0.87, "H159": 0.66, "O160": -1.3, "H161": 0.48}, "gap_eV": {"r²SCAN+rVV10": 3.86, "HSE06-D3(BJ)": 4.39}, "dipole_e_Å": 0.17}, {"state": "the surface after the step", "is": "a minimum", "lengths_Å": {"Si85–F158": 1.7, "N99–H161": 1.04, "Si85–N99": 1.86}, "stiff_vibrations_per_cm": [1639, 3053, 3111], "bonded_neighbours_Å": {"Si85": "F157 1.67, F158 1.70, N94 1.72, N79 1.81, N99 1.86", "N99": "H132 1.04, H161 1.04, Si72 1.74, Si85 1.86", "F158": "Si85 1.70", "H161": "N99 1.04"}, "bader_charges_e": {"Si85": 3.19, "N99": -1.82, "F158": -0.86, "H161": 0.48}, "gap_eV": {"r²SCAN+rVV10": 3.72, "HSE06-D3(BJ)": 4.24}, "band_edges_from_the_vacuum_eV": {"r²SCAN+rVV10": {"highest_filled": -4.4, "lowest_empty": -0.68}, "HSE06-D3(BJ)": {"highest_filled": -4.99, "lowest_empty": -0.75}}, "dipole_e_Å": 0.47}, {"state": "the leaving gas", "is": "a molecule of H₂O", "lengths_Å": {"O160–H159": 0.96}, "stiff_vibrations_per_cm": [1635, 3778, 3881], "bonded_neighbours_Å": {"H159": "O160 0.96", "O160": "H162 0.96, H159 0.96"}, "bader_charges_e": {"H159": 0.61, "O160": -1.23}, "homo_lumo_gap_eV": {"r²SCAN+rVV10": 7.2, "HSE06-D3(BJ)": 7.96}}]}, "structures": {"about": "Positions in Å of the reacting groups and the atoms that hold them, with the vacuum along +z. The minima and saddles are r²SCAN+rVV10's. The slab is periodic in its plane, so two bonded atoms may be printed a cell apart.", "the path's start": "Si72 -1.08 2.30 11.61; N79 1.88 1.35 11.60; Si85 1.50 2.10 13.08; N94 2.10 3.66 13.32; N99 -0.16 2.26 13.05; H132 -0.58 2.87 13.75; F157 2.00 1.30 14.38; F158 -2.90 6.47 16.91; H159 -2.52 5.59 16.67; O160 -2.16 4.25 16.11; H161 -1.33 4.31 15.57; H162 -2.89 4.28 15.44", "saddle 1": "Si72 -1.10 2.31 11.61; N79 1.83 1.36 11.63; Si85 1.48 2.16 13.11; N94 2.08 3.69 13.31; N99 -0.25 2.32 13.16; H132 -0.60 1.46 13.71; F157 1.90 1.30 14.39; F158 -0.56 3.46 16.82; H159 -1.18 3.43 16.01; O160 -1.86 3.37 14.82; H161 -0.91 3.04 13.88; H162 -2.56 4.05 14.75", "saddle 2": "Si72 -1.10 2.31 11.57; N79 1.82 1.37 11.68; Si85 1.53 2.10 13.28; N94 2.11 3.67 13.28; N99 -0.21 2.30 13.10; H132 -0.76 1.59 13.75; F157 2.39 1.16 14.25; F158 0.70 2.43 15.33; H159 -0.75 2.81 16.01; O160 -1.69 3.04 16.27; H161 -0.44 3.15 13.64; H162 -1.84 3.89 15.84", "the path's end": "Si72 -1.11 2.32 11.54; N79 1.81 1.36 11.71; Si85 1.56 2.01 13.40; N94 2.13 3.62 13.35; N99 -0.21 2.34 13.05; H132 -0.76 1.67 13.67; F157 2.79 1.15 14.09; F158 0.90 1.86 15.00; H159 -0.55 2.58 16.18; O160 -1.36 3.06 16.41; H161 -0.43 3.20 13.57; H162 -1.32 3.81 15.80"}, "notes_on_the_results": {"doubts": ["By intermediate 1, N99–H132 parted too. The equation doesn't show that, and the energies include it."]}, "run_times": ["search for the lowest product with the learned potential PET-MAD and D3(BJ), 3 runs (159 to 162 atoms): 446 to 618 s each on 16 vCPUs (AMD EPYC).", "search for the step's paths with the learned potential PET-MAD and D3(BJ) (162 atoms): 5,536 s on 16 vCPUs (AMD EPYC).", "starts for a second search with the learned potential PET-MAD and D3(BJ) (162 atoms): 605 s on 8 vCPUs (AMD EPYC).", "searches for saddles and their ends with a learned potential, and not DFT (162 atoms): 181 s on one shared H100.", "single points on a second search's paths with the learned potential PET-MAD and D3(BJ) (162 atoms): 288 s on 4 vCPUs (AMD EPYC).", "first guesses at the step's saddles with the learned potential PET-MAD and D3(BJ) (159 atoms): 612 s on 16 vCPUs (AMD EPYC).", "relaxations with a learned potential, and not DFT (159 atoms): 29 s on one shared H100.", "checks of the proposed structures with the learned potential PET-MAD and D3(BJ) (159 atoms): 36 s on 8 vCPUs (AMD EPYC).", "search for adsorbed complexes with the learned potential PET-MAD and D3(BJ), 3 runs (162 atoms): 995 to 1,301 s each on 16 vCPUs (AMD EPYC, Intel Xeon).", "single points of a molecule or a capped cluster in HSE06-D3(BJ), ωB97M-V, r²SCAN+rVV10, in a triple-zeta basis, in PySCF, 5 runs (2 to 23 atoms): 9 to 165 s each on 8 vCPUs (AMD EPYC).", "CCSD(T) of a molecule or a capped cluster in a triple-zeta basis, with MP2 in a quadruple-zeta one, in PySCF, 2 runs (21 to 23 atoms): 875 to 1,791 s each on 16 vCPUs (AMD EPYC, Intel Xeon).", "CCSD(T) of a molecule or a capped cluster in a triple-zeta basis, with MP2 in a quadruple-zeta one, in PySCF, 3 runs (2 to 3 atoms): 6 to 10 s each on 8 vCPUs (AMD EPYC).", "single points of a molecule or a capped cluster in HSE06-D3(BJ), ωB97M-V, r²SCAN+rVV10, in a triple-zeta basis, in PySCF, 6 runs (26 atoms): 145 to 219 s each on 16 vCPUs (AMD EPYC).", "CCSD(T) of a molecule or a capped cluster in a triple-zeta basis, with MP2 in a quadruple-zeta one, in PySCF, in which at least one calculation stopped for want of memory, 6 runs (26 atoms): 67 to 100 s each on 16 vCPUs (AMD EPYC, Intel Xeon).", "CCSD(T) of a molecule or a capped cluster in a triple-zeta basis, with MP2 in a quadruple-zeta one, in PySCF, 6 runs (26 atoms): 1,134 to 1,766 s each on 32 vCPUs (AMD EPYC)."]}